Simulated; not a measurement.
{"step": "cyclo[CH(SiH2)CHCHCHCH]* → cyclo[CH(SiH)CHCHCHCH]* + H*", "face": "CsCl-type RuSi(110)", "about": "Part of a network of reactions for the thermal atomic layer deposition of RuSi on itself. The slab was cut from the crystal at rev-vdW-DF2's lattice (a = 2.931 Å), and is 6.3 Å thick, with its lowest 50% of atoms held and Ru and Si outermost. In rev-vdW-DF2 it had the lowest surface energy of 8 endings of 5 low-index faces that aren't polar, each in its smallest cell, at chemical potentials midway between those of the film's equilibria with its two neighbouring solids. In rev-vdW-DF2's tests of this slab with Cl, CO and an adatom, a finer k-mesh than the energies' moved an energy of adsorption by up to 0.03 eV (1.5%), a wider cell (where the site was the same) by 0.02 eV (1.1%), and more held layers by 0.04 eV (2.2%), where the percentages are of those energies' mean size. The film is taken to be this form of the crystal, though it may grow in another, or be amorphous.", "method": "Plane-wave PAW DFT in our DFT code. rev-vdW-DF2 made the structures and vibrations, from starts that learned potentials proposed, and r²SCAN+rVV10, optB88-vdW and RPBE are single points on those structures. optB88-vdW is close kin to rev-vdW-DF2, so their agreement shows little, and RPBE has no dispersion, so it binds large fragments too weakly. A star marks what is adsorbed. Each fragment is alone in its cell on a clean face, where a film that grows is crowded and rough. Energies are electronic, with no zero-point energy unless they say so. The slab is Ru32Si32, with its lowest 32 atoms held, in a cell of 0.97 nm² by 22.5 Å, with a dipole correction. Its k-mesh is 2×2 shifted for structures and 3×3 for energies, which are extrapolated from a Gaussian smearing of 0.2 eV. Each energy had a search for lower electronic states. rev-vdW-DF2's also tested for a magnet, and the other methods have spin only where it found one. Wavenumbers are with the slab held still, so by the reduced mass the stretch of a bond to one of its atoms is too low, by up to about half where that atom is much the lighter. Reactants and products are each at their lowest found, and apart, from runs that aren't among those timed here. Atoms count as bonded within 1.22 times the sum of their covalent radii plus 0.1 Å, and hollows of different stacking aren't told apart.", "search": "The learned potential PET-MAD began 18 scans and 40 guesses with the bonds half made, and refined the lowest, which it also tried at 24 other places. Another learned potential climbed from 32 copies of the lowest tops. DFT tried 1 of the lowest paths, and a lower one may exist. Moves between sites and conformers are taken to be faster than the step. One calculator jumped between all these structures, which is the likely cause of any warning on its trajectory's energy.", "known_errors": ["Against 15 barriers of small molecules on Ru, Rh, Ir and NiAl, derived from measurements (three are those of functionals that match molecular beams, one of them RPBE), the mean absolute error was 0.41 eV (46% of the mean size) in rev-vdW-DF2, 0.50 (55%) in r²SCAN+rVV10, 0.35 (39%) in optB88-vdW and 0.16 (18%) in RPBE. On average rev-vdW-DF2 put the 7 from the gas 0.56 eV (77%) too low, the 5 splittings on the surface 0.29 eV (31%) too low and the 3 recombinations 0.28 eV (22%) too high. In rev-vdW-DF2, 29 differences between them of over 0.2 eV (0.87 on average) were 58% off, and 86% had the right sign. So rev-vdW-DF2 missed our pass mark (0.2 eV and 25%, with differences under 50% off and 85% right in sign). RPBE met it. Trends between faces are barely tested. No measured case had a halogen, a precursor or a large ligand, or was on Mo or a silicide.", "A random 162 steps were searched again on PET-MAD alone, about three times as hard and from another seed. In rev-vdW-DF2 its top was over 0.1 eV lower (about 14% of a typical barrier) in 24, and that much higher in 11. Only 10 of the lower ones were converged saddles that lead to the products, and those were at most 0.5 eV lower.", "As a test of the program alone, VASP made r²SCAN+rVV10 single points on the same structures for 1099 steps of smaller fragments without spin. Its barriers differed from our DFT code's by a mean 0.004 eV (0.6% of their mean size), and by at most 0.03."], "outcome": "The top is a saddle that was converged on DFT's forces, with a negative curvature along its mode. DFT relaxations from its two sides gave the structures before and after it. Those could stop at 0.05 eV/Å, so either may be a shelf and no true minimum.", "top_above_the_reactants_eV": {"rev-vdW-DF2": 0.5, "r²SCAN+rVV10": 0.55, "optB88-vdW": 0.54, "RPBE": 0.53, "range": "0.05 eV, 9% of their mean size (0.05 eV without RPBE)"}, "reaction_energy_eV": {"rev-vdW-DF2": 0.17, "r²SCAN+rVV10": 0.2, "optB88-vdW": 0.19, "RPBE": 0.19, "range": "0.03 eV, 16% of their mean size (0.03 eV without RPBE)", "signs": "agree"}, "rates": {"about": "By transition-state theory, at kT/h over the highest in free energy of the top and the two sides, with no tunnelling, diffusion or count of equivalent paths. Where two fragments meet, a constant is per site, and is to be multiplied by both coverages. The adsorbate's atoms vibrate harmonically on a rigid slab, with imaginary modes and those under 50 cm⁻¹ raised to that, which understates the entropy of what is loosely bound.", "°C": [200, 300, 400], "forward": {"rev-vdW-DF2_zero_point_change_to_the_top_eV": -0.1, "rev-vdW-DF2_prefactor_over_the_top_at_300_°C_per_s": "1.7e+13", "log10_rate_constant_per_s": {"rev-vdW-DF2": [8.8, 9.7, 10.3], "r²SCAN+rVV10": [8.3, 9.2, 9.9], "optB88-vdW": [8.4, 9.3, 10.0], "RPBE": [8.5, 9.4, 10.0], "range": [0.5, 0.5, 0.4], "range_without_RPBE": [0.5, 0.5, 0.4]}}, "backward": {"rev-vdW-DF2_zero_point_change_to_the_top_eV": -0.05, "rev-vdW-DF2_prefactor_over_the_top_at_300_°C_per_s": "7.4e+12", "log10_rate_constant_per_s": {"rev-vdW-DF2": [9.9, 10.4, 10.8], "r²SCAN+rVV10": [9.6, 10.2, 10.6], "optB88-vdW": [9.6, 10.2, 10.7], "RPBE": [9.7, 10.3, 10.7], "range": [0.3, 0.2, 0.2], "range_without_RPBE": [0.3, 0.2, 0.2]}}}, "in_rev-vdW-DF2": {"apart": {"cyclo[CH(SiH2)CHCHCHCH]*": "Si to 2 Ru and 1 Si; H to 1 Ru; C to 1 Ru (×4)", "H*": "H to 1 Ru", "cyclo[CH(SiH)CHCHCHCH]*": "Si to 2 Ru and 1 Si; C to 1 Ru (×4)"}, "along_the_path": {"before": {"eV_against_the_top_on_the_structures_mesh": -0.51, "parting_Si1–H3_Å": 1.72, "bonded": "Si to 2 Ru and 1 Si; H to 1 Ru; C to 1 Ru (×4)"}, "top": {"eV_against_the_top_on_the_structures_mesh": 0.0, "parting_Si1–H3_Å": 3.62, "bonded": "Si to 2 Ru and 1 Si; H to 1 Ru; C to 1 Ru (×4)"}, "after": {"eV_against_the_top_on_the_structures_mesh": -0.34, "parting_Si1–H3_Å": 4.5, "bonded": "Si to 2 Ru and 1 Si; H to 1 Ru; C to 1 Ru (×4)"}}, "at_the_top": {"bonds_to_the_slab_Å": {"Si1–Ru(s)": [2.43, 2.47], "Si1–Si(s)": [2.58], "H3–Ru(s)": [1.74], "C6–Ru(s)": [2.33], "C8–Ru(s)": [2.27], "C10–Ru(s)": [2.27], "C12–Ru(s)": [2.36]}, "own_bonds_Å": {"Si1–H2": 1.51, "Si1–C4": 1.97, "C4–C6": 1.52, "C6–C8": 1.42, "C8–C10": 1.49, "C4–C12": 1.52, "C10–C12": 1.42}, "bader_charge_e": -0.23, "bader_charges_e": {"Si1": 1.47, "C4": -0.58, "C6": -0.12, "C8": -0.12, "C10": -0.12, "C12": -0.11}, "work_function_eV": {"clean": 5.14, "with_it": 4.3}, "d_band_centre_of_the_bonded_atoms_when_clean_eV": -1.33, "largest_move_of_a_slab_atom_Å": 0.23, "wavenumbers_cm-1": "457i 128 144 163 234 251 293 313 327 365 391 428 576 603 743 757 772 793 806 876 909 919 956 959 1037 1040 1052 1148 1225 1296 1326 1374 1414 2058 2853 3078 3085 3093 3100", "structure_Å": "Si1 0.00 0.00 1.84; H2 -0.63 0.55 3.09; H3 0.94 3.42 1.13; C4 1.53 -1.04 2.52; H5 1.40 -0.95 3.62; C6 1.61 -2.53 2.22; H7 0.84 -3.20 2.59; C8 2.97 -2.92 2.13; H9 3.36 -3.88 2.48; C10 3.82 -1.69 2.14; H11 4.85 -1.71 2.50; C12 2.95 -0.57 2.23; H13 3.29 0.40 2.60; Si(s) 1.30 -0.82 -0.23; Ru(s) 0.42 1.53 -0.05; Ru(s) -1.24 -0.83 -0.08; Ru(s) 2.07 3.92 -0.11; Ru(s) 2.14 -3.16 0.04; Ru(s) 3.78 -0.83 0.04"}}, "run_times": ["a search for a fragment's poses with the learned potential PET-MAD (77 atoms): 332 s on 16 vCPUs (Intel Xeon).", "a search for a step's saddles with the learned potential PET-MAD (77 atoms): 998 s on 16 vCPUs (AMD EPYC).", "rev-vdW-DF2 search for a saddle and its ends in our DFT code, with the learned potential PET-MAD choosing the steps (77 atoms): 307 s on 16 vCPUs (AMD EPYC).", "rev-vdW-DF2 relaxation of a slab in our DFT code (64 atoms): 22 s on 16 vCPUs (AMD EPYC).", "rev-vdW-DF2 single point on a slab in our DFT code, with a search for lower electronic states, 3 runs (64 to 77 atoms): 13 to 153 s each on 16 vCPUs (AMD EPYC).", "r²SCAN+rVV10 single point on a slab in our DFT code, with a search for lower electronic states, 2 runs (64 to 77 atoms): 57 to 107 s each on 16 vCPUs (AMD EPYC).", "optB88-vdW single point on a slab in our DFT code, with a search for lower electronic states, 2 runs (64 to 77 atoms): 25 to 36 s each on 16 vCPUs (AMD EPYC).", "RPBE single point on a slab in our DFT code, with a search for lower electronic states, 2 runs (64 to 77 atoms): 15 to 29 s each on 16 vCPUs (AMD EPYC).", "searches for saddles and their ends with a learned potential, and not DFT (77 atoms): 30 s on one shared H100.", "rev-vdW-DF2 force constants of an adsorbate by finite differences in our DFT code, 3 runs (77 atoms): 208 to 270 s each on 16 vCPUs (AMD EPYC)."]}